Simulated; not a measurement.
{"formula": "KAgOsBr6", "space_group": "P312", "property": "refractive index and optical absorption", "method": {"name": "r²SCAN+rVV10 by independent particles, moved to HSE06's gap, without excitons, local fields, phonons or spin–orbit coupling", "program": "dft", "known_error": "We have no test on magnets, and in our tests on 54 other crystals with direct gaps over 1.2 eV, it missed the refractive index measured below the gap by 3% on average."}, "notes": ["Spin–orbit coupling, which is left out, may change the gap and this spectrum.", "The onsets share the error of HSE06's gap. In our one test on a magnet of a 4d or 5d metal HSE06's gap was about 2 eV wider than the measured one, and in 44 magnetic insulators of 3d metals it missed by 0.7 eV on average.", "The remaining notes are on the crystal's structure and ground state.", "Without a U, the gap in r²SCAN+rVV10 of a compound with moments on an open d shell can be several times too narrow.", "The magnetic orders were compared without spin–orbit coupling, which is strong on Os, and can change which is lowest.", "r²SCAN+rVV10 can choose the wrong magnetic order, or give one to a crystal that really has none."], "caution": "Some of these results are doubtful; see the notes after them.", "structure": {"cell": {"a": 7.018, "c": 6.672}, "sites": [["K", "1a", 0, 0, 0], ["Ag", "1d", "1/3", "2/3", 0.5], ["Os", "1f", "2/3", "1/3", 0.5], ["Br", "6l", 0.3852, 0.0368, 0.7161]], "relaxed_in": "r²SCAN+rVV10", "starting_structure": "a calculated one from the Alexandria database"}, "values": {"refractive_index_at_long_wavelengths": 2.38, "electronic_permittivity": 5.64, "refractive_index_at_589_nm": 1.56, "refractive_index_at_589_nm_by_polarisation": {"across c": 1.35, "along c": 2.02}, "birefringence_at_long_wavelengths": 0.468, "birefringence_at_589_nm": 0.859, "abbe_number": null, "onset_of_direct_absorption_at_1_per_μm_eV": 1.3, "onset_above_band_gap_eV": 0.11, "onset_of_direct_absorption_at_10_per_μm_eV": 1.35, "direct_absorption_at_589_nm_per_μm": 18, "efficiency_of_an_ideal_solar_cell_0.5_μm_thick_by_direct_absorption_percent": 28.7}, "ground_state": {"method": "r²SCAN+rVV10", "program": "dft", "energy_above_hull_meV_per_atom": 65, "magnetic_order": "antiferromagnetic"}, "notes_on_the_results": {"notes": ["Every transition is moved up by 1.00 eV, which makes the least direct gap 1.30 eV, as in HSE06. The band gap in HSE06 is 1.18 eV, and without phonons nothing is absorbed between the two.", "The transition across r²SCAN+rVV10's least direct gap is weak: its Kane energy 2|p|²/m is 0.02 eV, as a mean over polarisations (0.03 across c and 0.00 along c). No transition at that point up to 3.0 eV higher has a mean Kane energy of 1 eV. But absorption is strong just above that gap, so the transition across the least direct gap doesn't describe the edge.", "Some polarisation reaches 1 per μm at 1.30 eV, and at 1.66 eV all of them do, a spread of 0.36 eV. By axis, it is first reached at 1.30 eV across c and 1.66 eV along c.", "Up to 8 eV, the mean ε₂, smoothed by 0.1 eV, has 6 peaks, of which the lowest in energy and the most prominent are 8.6 at 1.4 eV, 1.9 at 3.0 eV, 3.4 at 5.6 eV and 4.8 at 7.1 eV.", "Light of 589 nm lies above the direct gap, so the index there is the real part of a complex one, which we haven't tested and which can change fast with the wavelength. The mean index rises by 0.0056 from 656 to 486 nm, for an Abbe number of 96.2, which doesn't count, since the crystal absorbs at or near those wavelengths.", "Sunlight (AM1.5G) offers 40.7 mA/cm² above the band gap of 1.18 eV, of which a film 500 nm thick on a mirror, with no reflection at its front, absorbs 35.2 by direct transitions. With only the radiative loss of a perfect absorber with that gap, a film's efficiency would be 28.7%. That is as uncertain as the absorption near the edge.", "The shift exceeds the gap that it corrects, so the strength of the absorption near the edge is uncertain. Where that absorption is strong, the index is uncertain too, even at long wavelengths. In a magnet one shift for all transitions is crude, and those within an ion's own shell, which colour many such crystals, are missing. Its magnetic order, with its orbitals, has less symmetry than the given structure, and so adds to any difference between polarisations. Domains, or warmth, would average that part out. If p, d or f levels of Os form a band edge, spin–orbit coupling mixes them, which can brighten a weak or forbidden transition, though not one that parity forbids, and can shrink the spread between polarisations.", "The order of its spins splits polarisations that the given structure makes alike, so the spread of the onsets is unsure, and the birefringence may owe something to that order.", "The remaining notes are on the crystal's structure and ground state.", "A distortion to a lower symmetry strains the crystal by up to 1.7% and shifts atoms by up to 0.08 Å, which is averaged out in the structure that is given."]}, "run_times": {"this_property": ["HSE06 single point with band energies (18 atoms, 18 k-points, bands at 7 k-points, spin-polarised): 2.0 min on 32 vCPUs (Intel Xeon).", "r²SCAN+rVV10 single point with independent-particle optics (18 atoms, 75 k-points, 195 bands, k·p interpolation between the k-points, spin-polarised): 2.6 min on 16 vCPUs (Intel Xeon).", "r²SCAN+rVV10 single point with independent-particle optics (18 atoms, 75 k-points, 1 k-point for the optics, 34 empty bands, spin-polarised): 89 s on 16 vCPUs (Intel Xeon).", "Together these used 2.1 vCPU-hours."]}}